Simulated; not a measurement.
{"material": "amorphous SiO₂/largely crystalline HfO₂ with an oxide layer of 75% La and 25% Ga", "family": "dipole layers between amorphous silica and largely crystalline hafnia", "design": {"dopant": "La", "codopant": "Ga", "share": 25}, "added_cations_1e14_per_cm2": {"Ga": 1.81, "La": 5.44}, "method": "Learned potentials made this structure. NEP89 quenched the two films, and PET-MAD relaxed them, and then, with every mass set to 25 u, melted the middle of the stack at 5000 K, held it at 3200 K for 4.5 ps, cooled it to 1400 K in 9 ps and then to 100 K, and relaxed it. r²SCAN at 500 eV (PAW, Γ point, dipole correction) then relaxed it for up to 12 steps, towards 0.12 eV/Å. Atoms tagged 0 stayed where the potentials put them, and those tagged 2 moved as one body. The undoped stacks' and crystalline oxides' values were calculated beforehand in the DFT code, with the same PAW files. A threshold shift is the vacuum step of a blank, which is the same stack with a layer of HfO₂, less this stack's.", "check_against_measurements": "This method missed its check: for six elements, differences between mean shifts were 0.32 V off, where 0.25 was allowed and predicting no change gives 0.44. That supports a large change's direction, and not its size. The other quantities are unchecked. No measured shift was compared for Ga.", "limits": "There is no silicon channel, gate metal or fixed charge, and the layer was put at the interface by hand. The potentials have no explicit long-range electrostatics. PET-MAD's energies favour large dipoles more than r²SCAN's do, so it probably exaggerates differences between layers. The slab's free faces can set its gap. The melt's height is fixed by an assumed volume for each oxide, which the added thickness mostly repeats.", "note": "This is one small glass. Its step scatters from glass to glass by 0.6 to 1.2 V, depending on the layer, so only the mean of many is a prediction. A state's shares are as the DFT code divides it among the atoms, and another division would give other shares.", "zero_of_the_shifts": "The blank only adds HfO₂ to HfO₂, which should shift nothing, yet its vacuum step lies 0.26 ± 0.05 V from that of the stack with no layer, for an unknown cause. So the zero of these shifts is unsure by about that much, and those from the blank were mostly more negative than the measured ones.", "threshold_shift_of_all_cells_V": {"mean": -0.557, "standard_error": 0.062, "cells": 128, "mean_from_the_stack_with_no_layer": -0.292}, "r2SCAN": {"vacuum_step_hafnia_less_silica_eV": -1.103, "slab_gap_eV": 4.28, "highest_filled_state_shares": {"Si": 0.0, "O": 0.95, "Hf": 0.04, "La": 0.0, "Ga": 0.0}, "lowest_empty_state_shares": {"Si": 0.01, "O": 0.17, "Hf": 0.02, "La": 0.78, "Ga": 0.01}, "threshold_shift_V": -0.763, "largest_force_left_eV_per_angstrom": 0.081, "dopants": {"Ga": {"effective_coordination_number": 3.95, "oxygen_bond_angstrom": 1.849, "share_of_its_oxygens_on_Si": 0.86, "share_of_its_oxygens_on_Hf": 0.0}, "La": {"effective_coordination_number": 5.13, "oxygen_bond_angstrom": 2.408, "share_of_its_oxygens_on_Si": 0.54, "share_of_its_oxygens_on_Hf": 0.65}}, "Si_O_Si_bridges": 39, "oxygens_on_one_Si": 18, "O_O_bonds": 0}, "structure_from_the_learned_potentials": {"cell_angstrom": [10.5, 10.5, 29.0], "elements": "Si O O O O Si O Si O O O O O O O O Si O O O O Si Si O Si Si Si Si O O O O O O O O O Si O O O Si Si O O O Si O Si Si Si Si O O Si O O O O O O O Si Si O O Si Si O Si O O O O O O O Hf O O O O O O Hf Hf Hf Hf Hf Hf Hf O O Hf Hf Hf Hf Hf Hf Hf Hf Hf Hf O O O O O Hf O O O Hf O O Hf O O O O O O O O O O O O O Hf O O Hf O O O O O Hf O O O O O O La O O La O Ga La La O O O O O O O Ga La O La", "tags": "00000110011001011111111110001000100000011011111001110100100101001111111022111212111212111222212111111221221221112122111222122212221122221112211211111111111111111111", "positions_angstrom": [[9.438, 1.567, 7.216], [3.667, 6.087, 7.375], [10.252, 8.343, 5.595], [7.912, 2.169, 7.369], [0.241, 3.894, 8.497], [9.905, 9.533, 11.695], [5.929, 1.828, 16.252], [0.986, 3.529, 7.123], [6.335, 0.138, 7.13], [6.705, 5.572, 11.374], [5.235, 7.676, 11.399], [3.45, 8.221, 8.898], [4.907, 9.695, 5.238], [1.612, 2.211, 10.497], [9.073, 8.654, 8.095], [4.197, 2.165, 10.957], [1.482, 5.206, 12.042], [6.703, 2.958, 11.191], [1.932, 6.577, 12.798], [6.12, 0.469, 11.564], [0.541, 9.202, 12.803], [6.223, 6.865, 10.469], [7.218, 0.932, 15.69], [0.533, 4.424, 13.143], [10.084, 4.925, 9.575], [6.342, 1.71, 7.485], [2.511, 9.424, 8.308], [1.383, 8.343, 5.799], [0.683, 7.098, 15.438], [2.467, 2.821, 7.246], [5.47, 8.047, 7.179], [5.261, 2.635, 6.669], [8.033, 4.126, 13.068], [9.355, 0.16, 6.435], [1.267, 4.969, 6.449], [10.402, 2.577, 6.36], [9.43, 6.233, 8.835], [3.481, 10.419, 5.65], [10.253, 1.352, 8.61], [1.802, 10.325, 9.419], [5.416, 6.329, 9.178], [2.72, 5.62, 6.129], [3.91, 5.822, 16.194], [8.896, 4.253, 10.485], [5.936, 1.701, 9.073], [6.321, 9.022, 13.542], [2.772, 2.534, 11.616], [7.583, 8.795, 5.85], [6.082, 9.27, 6.315], [5.735, 1.784, 10.67], [6.98, 10.347, 12.801], [9.005, 7.715, 9.38], [2.229, 6.995, 5.365], [10.302, 0.441, 11.017], [9.071, 9.065, 6.506], [2.196, 9.582, 5.08], [2.009, 1.97, 16.309], [1.453, 8.596, 7.405], [3.56, 4.339, 5.462], [7.505, 7.681, 9.956], [3.37, 10.364, 7.29], [9.915, 8.338, 10.569], [4.518, 7.212, 8.187], [3.714, 2.834, 6.149], [8.621, 1.598, 16.242], [2.774, 4.21, 11.867], [10.027, 6.27, 16.214], [7.616, 4.217, 11.497], [2.576, 1.934, 13.088], [0.746, 0.989, 9.848], [7.157, 0.968, 14.009], [3.457, 1.497, 5.219], [0.294, 9.783, 21.894], [3.798, 2.009, 22.102], [8.756, 7.267, 16.469], [0.005, 8.714, 18.192], [5.486, 5.896, 20.1], [7.296, 0.537, 23.482], [5.481, 0.649, 20.044], [7.292, 9.782, 21.895], [5.613, 3.356, 20.186], [9.335, 9.404, 14.826], [2.061, 0.692, 19.83], [5.544, 6.944, 23.913], [7.312, 4.716, 19.794], [3.796, 0.535, 23.481], [9.035, 2.043, 18.501], [7.297, 10.064, 19.855], [7.788, 8.307, 14.938], [2.045, 8.374, 22.378], [9.045, 3.127, 22.398], [9.043, 4.501, 23.867], [2.046, 1.687, 23.918], [8.935, 7.414, 18.625], [5.545, 8.374, 22.378], [0.327, 9.988, 19.754], [2.04, 2.135, 18.376], [5.546, 2.046, 18.528], [5.657, 7.352, 18.724], [3.77, 4.714, 19.749], [3.768, 9.976, 19.767], [7.294, 5.793, 23.492], [3.794, 5.794, 23.492], [7.284, 3.46, 18.142], [9.044, 6.942, 23.913], [5.543, 9.748, 23.845], [4.171, 8.689, 18.137], [2.043, 4.501, 23.867], [5.546, 3.125, 22.399], [2.169, 9.476, 16.262], [2.098, 5.836, 19.496], [2.064, 8.694, 20.139], [0.294, 5.793, 23.491], [4.466, 5.919, 17.741], [3.793, 4.533, 21.913], [0.296, 0.537, 23.481], [9.032, 8.644, 20.284], [7.256, 8.607, 18.426], [3.898, 0.802, 18.068], [0.294, 4.535, 21.911], [5.544, 4.502, 23.866], [7.295, 4.535, 21.912], [2.053, 3.402, 20.229], [0.295, 2.012, 22.102], [9.048, 9.746, 23.846], [2.043, 6.943, 23.911], [4.657, 4.743, 15.203], [3.795, 7.257, 22.096], [0.294, 7.256, 22.094], [9.045, 8.372, 22.378], [9.474, 4.897, 15.516], [8.972, 3.353, 20.178], [2.047, 3.126, 22.398], [9.046, 1.686, 23.92], [7.294, 7.256, 22.095], [7.297, 2.011, 22.103], [9.103, 0.656, 20.012], [0.228, 0.862, 18.095], [0.365, 4.754, 19.717], [5.548, 1.686, 23.92], [2.046, 9.748, 23.846], [10.45, 6.034, 17.781], [9.112, 5.89, 19.974], [3.79, 9.782, 21.893], [4.033, 7.33, 15.57], [2.378, 3.518, 14.791], [9.297, 6.942, 13.464], [3.81, 3.325, 18.281], [6.996, 4.483, 15.974], [6.866, 9.843, 16.019], [0.542, 7.592, 13.627], [4.986, 6.804, 13.39], [4.232, 10.066, 16.103], [2.394, 5.32, 16.331], [7.281, 0.941, 18.38], [0.722, 5.42, 10.632], [0.295, 3.354, 18.288], [6.787, 6.47, 14.778], [7.237, 6.067, 18.197], [8.393, 9.793, 12.228], [9.405, 5.134, 13.642], [0.314, 0.185, 15.796], [5.52, 8.631, 20.308], [2.007, 7.551, 17.68]]}, "structure_after_r2SCAN": {"cell_angstrom": [10.5, 10.5, 29.0], "elements": "Si O O O O Si O Si O O O O O O O O Si O O O O Si Si O Si Si Si Si O O O O O O O O O Si O O O Si Si O O O Si O Si Si Si Si O O Si O O O O O O O Si Si O O Si Si O Si O O O O O O O Hf O O O O O O Hf Hf Hf Hf Hf Hf Hf O O Hf Hf Hf Hf Hf Hf Hf Hf Hf Hf O O O O O Hf O O O Hf O O Hf O O O O O O O O O O O O O Hf O O Hf O O O O O Hf O O O O O O La O O La O Ga La La O O O O O O O Ga La O La", "tags": "00000110011001011111111110001000100000011011111001110100100101001111111022111212111212111222212111111221221221112122111222122212221122221112211211111111111111111111", "positions_angstrom": [[9.438, 1.567, 7.216], [3.667, 6.087, 7.375], [10.252, 8.343, 5.595], [7.912, 2.169, 7.369], [0.241, 3.894, 8.497], [9.951, 9.503, 11.657], [5.915, 1.659, 16.128], [0.986, 3.529, 7.123], [6.335, 0.138, 7.13], [6.704, 5.535, 11.327], [5.196, 7.619, 11.316], [3.45, 8.221, 8.898], [4.907, 9.695, 5.238], [1.604, 2.233, 10.427], [9.073, 8.654, 8.095], [4.188, 2.087, 10.907], [1.507, 5.162, 11.974], [6.667, 2.924, 11.157], [1.941, 6.523, 12.74], [6.142, 0.393, 11.478], [0.582, 9.153, 12.763], [6.242, 6.837, 10.427], [7.208, 0.771, 15.585], [0.548, 4.329, 13.018], [10.076, 4.92, 9.561], [6.342, 1.71, 7.485], [2.511, 9.424, 8.308], [1.383, 8.343, 5.799], [0.677, 6.904, 15.32], [2.467, 2.821, 7.246], [5.47, 8.047, 7.179], [5.261, 2.635, 6.669], [8.017, 4.037, 13.013], [9.355, 0.16, 6.435], [1.267, 4.969, 6.449], [10.402, 2.577, 6.36], [9.43, 6.233, 8.835], [3.481, 10.419, 5.65], [10.253, 1.352, 8.61], [1.806, 10.32, 9.42], [5.462, 6.31, 9.117], [2.72, 5.62, 6.129], [3.908, 5.667, 16.046], [8.89, 4.226, 10.455], [5.93, 1.68, 9.051], [6.347, 8.897, 13.414], [2.772, 2.505, 11.539], [7.583, 8.795, 5.85], [6.082, 9.27, 6.315], [5.73, 1.73, 10.64], [6.989, 10.236, 12.704], [9.019, 7.711, 9.375], [2.229, 6.995, 5.365], [10.332, 0.438, 11.025], [9.071, 9.065, 6.506], [2.196, 9.582, 5.08], [2.024, 1.789, 16.164], [1.453, 8.596, 7.405], [3.56, 4.339, 5.462], [7.531, 7.679, 9.981], [3.37, 10.364, 7.29], [9.978, 8.323, 10.523], [4.518, 7.212, 8.187], [3.714, 2.834, 6.149], [8.621, 1.424, 16.111], [2.811, 4.178, 11.794], [10.028, 6.079, 16.096], [7.599, 4.169, 11.45], [2.536, 1.865, 12.982], [0.75, 0.985, 9.834], [7.154, 0.845, 13.913], [3.457, 1.497, 5.219], [0.296, 9.585, 21.726], [3.8, 1.811, 21.934], [8.743, 7.058, 16.328], [-0.002, 8.52, 18.039], [5.482, 5.705, 19.951], [7.298, 0.338, 23.315], [5.477, 0.457, 19.885], [7.294, 9.584, 21.728], [5.617, 3.162, 20.026], [9.372, 9.167, 14.722], [2.064, 0.498, 19.681], [5.546, 6.745, 23.746], [7.316, 4.52, 19.633], [3.798, 0.337, 23.313], [9.036, 1.85, 18.35], [7.294, 9.87, 19.689], [7.784, 8.132, 14.808], [2.047, 8.176, 22.21], [9.047, 2.929, 22.23], [9.045, 4.303, 23.699], [2.048, 1.488, 23.75], [8.936, 7.22, 18.483], [5.547, 8.175, 22.21], [0.326, 9.796, 19.591], [2.041, 1.941, 18.236], [5.544, 1.855, 18.379], [5.663, 7.156, 18.576], [3.775, 4.519, 19.596], [3.77, 9.779, 19.606], [7.296, 5.595, 23.325], [3.796, 5.596, 23.324], [7.285, 3.272, 17.978], [9.046, 6.744, 23.745], [5.545, 9.55, 23.677], [4.169, 8.492, 17.984], [2.045, 4.303, 23.699], [5.548, 2.927, 22.231], [2.151, 9.303, 16.063], [2.11, 5.638, 19.34], [2.065, 8.5, 19.967], [0.296, 5.594, 23.323], [4.516, 5.722, 17.564], [3.795, 4.335, 21.745], [0.298, 0.338, 23.313], [9.031, 8.454, 20.125], [7.256, 8.414, 18.266], [3.893, 0.609, 17.919], [0.296, 4.336, 21.744], [5.546, 4.303, 23.699], [7.297, 4.337, 21.744], [2.054, 3.203, 20.061], [0.297, 1.814, 21.935], [9.05, 9.548, 23.678], [2.046, 6.744, 23.744], [4.618, 4.6, 15.022], [3.797, 7.059, 21.928], [0.296, 7.058, 21.927], [9.047, 8.174, 22.21], [9.488, 4.713, 15.384], [8.971, 3.157, 20.015], [2.049, 2.927, 22.23], [9.048, 1.487, 23.752], [7.296, 7.058, 21.927], [7.299, 1.813, 21.936], [9.104, 0.464, 19.851], [0.239, 0.672, 17.942], [0.368, 4.565, 19.552], [5.55, 1.488, 23.752], [2.048, 9.55, 23.678], [10.449, 5.834, 17.656], [9.114, 5.698, 19.835], [3.792, 9.584, 21.725], [4.014, 7.183, 15.437], [2.318, 3.398, 14.695], [9.289, 6.825, 13.324], [3.813, 3.132, 18.127], [6.976, 4.332, 15.821], [6.867, 9.68, 15.886], [0.508, 7.528, 13.568], [4.912, 6.663, 13.257], [4.231, 9.875, 15.953], [2.396, 5.174, 16.236], [7.278, 0.746, 18.224], [0.737, 5.414, 10.583], [0.292, 3.165, 18.128], [6.751, 6.328, 14.657], [7.245, 5.876, 18.058], [8.429, 9.734, 12.158], [9.425, 5.026, 13.527], [0.312, 0.047, 15.623], [5.52, 8.441, 20.146], [2.002, 7.379, 17.533]]}, "run_times": ["melt and quench of 2 cells with the learned potential PET-MAD, 64 runs (164 atoms): 2,234 to 7,259 s each on 4 vCPUs (AMD EPYC, Intel Xeon).", "r²SCAN relaxation, 128 runs (164 atoms): 120 to 1,363 s each on 16 vCPUs (AMD EPYC, Intel Xeon).", "HSE06 single point, 4 runs (164 atoms): 431 to 812 s each on 16 vCPUs (AMD EPYC, Intel Xeon)."]}